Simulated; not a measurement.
{"formula": "Rb3Mn2Cl7", "space_group": "I4/mmm", "property": "a calculation that gave no result", "of": {"calculation": "the vibrations' shifts with pressure"}, "method": {"name": "the vibrations' shifts with pressure, for the crystal as relaxed in r²SCAN+U+rVV10 (U = 1.7 eV on Mn)", "program": "dft"}, "notes": ["The remaining notes are on the crystal's structure and ground state.", "In our tests on five chlorides and bromides, the gap in r²SCAN with a U was up to 1.5 eV too narrow.", "r²SCAN+U+rVV10 can choose the wrong magnetic order, or give one to a crystal that really has none."], "caution": "The crystal's structure or ground state is in some doubt; see the notes after the results.", "structure": {"cell": {"a": 5.03, "c": 26.048}, "sites": [["Rb", "2a", 0, 0, 0], ["Rb", "4e", 0, 0, 0.1815], ["Mn", "4e", 0, 0, 0.4015], ["Cl", "2b", 0, 0, 0.5], ["Cl", "4e", 0, 0, 0.3057], ["Cl", "8g", 0, 0.5, 0.0947]], "relaxed_in": "r²SCAN+U+rVV10 (U = 1.7 eV on Mn)", "starting_structure": "a calculated one from the Materials Project"}, "ground_state": {"method": "r²SCAN+U+rVV10", "program": "dft", "energy_above_hull_meV_per_atom": 0, "magnetic_order": "antiferromagnetic"}, "notes_on_the_results": {"notes": ["It stopped with an error.", "The remaining notes are on the crystal's structure and ground state.", "Learned potentials relaxed some other structures of this formula and put them higher, and DFT didn't calculate them, so one may still be lower."]}, "run_times": {"this_calculation": ["r²SCAN+U+rVV10 relaxation in a fixed cell, 6 runs (24 atoms, 64 k-points, spin-polarised): from 29 s (2 steps) to 2.1 min (4 steps) on 16 vCPUs, summing to 6.6 min.", "r²SCAN+U+rVV10 finite-difference Γ-point phonons with their ground state, 2 runs (24 atoms, 24 k-points, spin-polarised): 4.2 to 5.3 min each on 16 vCPUs (Intel Xeon).", "The DFT code, check of an input that wasn't run, unfinished: 1 s on 16 vCPUs (Intel Xeon).", "Together these used 4.3 vCPU-hours."]}}